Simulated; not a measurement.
{"formula": "FeSb2F12", "space_group": "P-1", "property": "one free layer's structure and bands, and the energy to peel it off the crystal", "method": {"name": "r²SCAN+U+rVV10 (U = 2.5 eV on Fe), with HSE06 for the gap that is marked so", "program": "dft", "known_error": "Layers with moments or a Hubbard U are all but untested against measurement, and in our tests of r²SCAN+rVV10 on others its exfoliation energies lay within the wide scatter of measurements for three crystals and 35% under the one measurement for a fourth, the gaps of 11 monolayers were on average a fifth narrower than tunnelling spectra give on a substrate (which itself narrows them), and the ionisation energies of three dichalcogenides were within 0.15 eV of the usual values on a substrate, so that with the narrow gaps their affinities came out 0.4 to 0.6 eV too large, while wide-gap BN's ionisation energy was 1.5 eV too small. Those tests were all without HSE06."}, "notes": ["The gap is called direct or indirect in the zone of the layer's magnetic cell.", "The layer's gap and levels depend on the Hubbard U, and on the program: in our tests on three such layers, two programs' gaps differed by 0.03 to 0.5 eV.", "The layer's other figures leave out spin–orbit coupling.", "The free layer keeps the order of spins that it has within the crystal, and no other was tried.", "The shortest contact between the crystal's layers is F–F.", "The layer was relaxed with about 14 Å of vacuum between its images, keeping its symmetry, and wasn't tested for distortions or unstable vibrations. Its cell is converged to about 0.3% by its stress, with any steps made between relaxations in fixed cells.", "The space group and the ground state are the bulk crystal's, as are the sizes of the errors in the later notes, though their warnings about the method hold for the layer too.", "The remaining notes are on the crystal's structure and ground state.", "In our tests on five chlorides and bromides, the gap in r²SCAN with a U was up to 1.5 eV too narrow. We have tested no fluoride, whose gap may be several eV too narrow.", "r²SCAN+U+rVV10 can choose the wrong magnetic order, or give one to a crystal that really has none."], "caution": "Some of these results are doubtful; see the notes after them.", "structure": {"free_layer": {"layer_group_in_its_standard_setting": "p-1", "cell": {"a": 4.941, "b": 9.713, "gamma": 90.92}, "columns": ["element", "x", "y", "height_Å", "moment_within_its_sphere_μB"], "atoms": [["Fe", 0.0, 0.0, 0.0, 3.5], ["Fe", 0.5, 0.5, 0.0, -3.5], ["Sb", 0.0197, 0.6871, -2.19, 0.0], ["Sb", 0.5197, 0.187, -2.19, 0.0], ["Sb", 0.4803, 0.8129, 2.19, 0.0], ["Sb", 0.9803, 0.313, 2.19, 0.0], ["F", 0.3437, 0.2552, -3.672, 0.0], ["F", 0.8437, 0.7552, -3.672, 0.0], ["F", 0.1682, 0.5363, -3.041, 0.0], ["F", 0.6682, 0.0363, -3.041, 0.0], ["F", 0.3274, 0.7995, -2.335, 0.0], ["F", 0.8274, 0.2995, -2.335, 0.0], ["F", 0.1998, 0.0825, -1.677, 0.02], ["F", 0.6998, 0.5825, -1.677, -0.02], ["F", 0.3702, 0.3306, -1.048, -0.02], ["F", 0.8702, 0.8306, -1.048, 0.02], ["F", 0.165, 0.6149, -0.513, -0.02], ["F", 0.665, 0.1149, -0.513, 0.02], ["F", 0.335, 0.8851, 0.513, 0.02], ["F", 0.835, 0.3851, 0.513, -0.02], ["F", 0.1298, 0.1694, 1.048, 0.02], ["F", 0.6298, 0.6694, 1.048, -0.02], ["F", 0.3002, 0.4175, 1.677, -0.02], ["F", 0.8002, 0.9175, 1.677, 0.02], ["F", 0.1726, 0.7005, 2.335, 0.0], ["F", 0.6726, 0.2005, 2.335, 0.0], ["F", 0.3318, 0.9637, 3.041, 0.0], ["F", 0.8318, 0.4637, 3.041, 0.0], ["F", 0.1563, 0.2448, 3.672, 0.0], ["F", 0.6563, 0.7448, 3.672, 0.0]], "relaxed_in": "r²SCAN+U+rVV10 (U = 2.5 eV on Fe)"}, "bulk_crystal": {"cell": {"a": 4.954, "b": 5.42, "c": 8.497, "alpha": 74.9, "beta": 90.57, "gamma": 63.67}, "sites": [["Fe", "1a", 0, 0, 0], ["Sb", "2i", 0.2622, 0.5118, 0.7313], ["F", "2i", 0.0329, 0.2579, 0.4511], ["F", "2i", 0.0056, 0.728, 0.8706], ["F", "2i", 0.0637, 0.2715, 0.7947], ["F", "2i", 0.4665, 0.7392, 0.0618], ["F", "2i", 0.464, 0.7404, 0.3708], ["F", "2i", 0.4546, 0.7427, 0.7151]], "relaxed_in": "r²SCAN+U+rVV10 (U = 2.5 eV on Fe)", "starting_structure": "a guess, made by putting other elements into another crystal's structure, and relaxing or resizing it with learned potentials"}}, "values": {"exfoliation_energy_meV_per_Å2": 18.0, "exfoliation_energy_meV_per_atom": 29, "layer_band_gap_eV": 2.52, "layer_gap_is_direct": true, "layer_valence_top_at": "Γ", "layer_conduction_bottom_at": "Γ", "layer_band_gap_hse06_eV": 3.16, "layer_band_gap_with_spin_orbit_eV": 2.52, "layer_ionisation_energy_eV": 8.07, "layer_electron_affinity_eV": 5.55, "layer_magnetic_order": "antiferromagnetic", "layer_thickness_between_outermost_nuclei_Å": 7.34, "layer_strain_when_freed_percent": {"least": -0.3, "greatest": 0.0}, "layer_spacing_in_the_crystal_Å": 8.12, "shortest_contact_between_layers_Å": 2.81}, "ground_state": {"method": "r²SCAN+U+rVV10", "program": "dft", "energy_above_hull_meV_per_atom": 0, "magnetic_order": "antiferromagnetic"}, "notes_on_the_results": {"notes": ["Where the edges lie is less sure than the gap, since other valleys may come close.", "In HSE06, by the DFT code, at the same positions and without spin–orbit coupling, the layer's gap is 3.16 eV. The crystal's gap in HSE06 is 2.91 eV.", "In the DFT code's r²SCAN+U+rVV10, the layer's gap is 2.52 eV with spin–orbit coupling and 2.52 eV without. The run with the coupling was started with the spins along the layer's normal.", "The cell given is the layer's magnetic one, with 2 times the area of its chemical cell.", "Its electrons with a Hubbard U keep the orbitals that they fill in the crystal."]}, "run_times": {"this_property": ["r²SCAN+U+rVV10 single point, 9 runs (30 atoms, spin-polarised): from 23 s (60 k-points) to 68 s (15 k-points, cell with vacuum) on 16 vCPUs (AMD EPYC), summing to 5.5 min.", "r²SCAN+U+rVV10 relaxation in a fixed cell, 5 runs (30 atoms, 15 k-points, spin-polarised, cell with vacuum, 5 steps): 88 s to 2.1 min each on 16 vCPUs (AMD EPYC), summing to 9.0 min.", "r²SCAN+U+rVV10 single point with band energies, 5 runs (30 atoms, spin-polarised, cell with vacuum): from 31 s (8 k-points, bands at 11 k-points) to 3.2 min (15 k-points, bands at 62 k-points) on 16 vCPUs (AMD EPYC), summing to 7.7 min.", "HSE06 single point with band energies (30 atoms, 6 k-points, bands at 1 k-point, spin-polarised, cell with vacuum): 76 s on 32 vCPUs (AMD EPYC).", "HSE06 single point (30 atoms, 24 k-points, spin-polarised): 89 s on 16 vCPUs (AMD EPYC).", "r²SCAN+U+rVV10+SOC single point with band energies (30 atoms, 8 k-points, bands at 11 k-points, cell with vacuum): 9.5 min on 16 vCPUs (AMD EPYC).", "Together these used 9.5 vCPU-hours."]}}